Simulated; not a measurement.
{"formula": "Ag3Zr2F14", "space_group": "P-1", "property": "phonon spectrum", "method": {"name": "harmonic phonons by finite displacements in r²SCAN", "program": "The DFT code for the forces and phonopy 4.13 for the interpolation, with our own scripts for the force constants and sums", "known_error": "In our tests of r²SCAN on magnetic insulators, mostly with a U, the highest optical frequency at Γ, without any longitudinal shift, was typically 1% from the measured one and at worst 35% (17 crystals), and the entropy, which lacks the spins' part, up to 22% too low (4)."}, "notes": ["The force constants are from frozen waves at 8 distinct wavevectors, on a superlattice that is at least 11 Å across.", "The LO–TO splitting is from Born charges and ε∞ found by perturbation theory with PBEsol+U, on the crystal as relaxed in PBEsol+U, with a U of 5 eV on Ag, so the longitudinal modes and the highest frequency are less sure than the rest.", "The optical frequencies at Γ are without the shift of the longitudinal modes.", "The sums over the modes are given whether or not the crystal survives to each temperature, and leave out anharmonicity, thermal expansion and the spins' part.", "An instability between the calculated wavevectors could be missed, as could a weak one to a uniform strain.", "The Debye temperature is that of a Debye spectrum with the same mean frequency, and can lie far from the usual one, which rests on the sound waves.", "Wavevectors q are in the reciprocal axes of the conventional cell.", "The remaining notes are on the crystal's structure and ground state.", "r²SCAN can choose the wrong magnetic order, or give one to a crystal that really has none."], "caution": "Some of these results are doubtful; see the notes after them.", "structure": {"cell": {"a": 5.647, "b": 5.703, "c": 9.253, "alpha": 87.9, "beta": 88.64, "gamma": 71.9}, "sites": [["Ag", "1a", 0, 0, 0], ["Ag", "2i", 0.1832, 0.1923, 0.6073], ["Zr", "2i", 0.4051, 0.4061, 0.214], ["F", "1b", 0, 0, 0.5], ["F", "1e", 0.5, 0.5, 0], ["F", "2i", 0.1556, 0.2868, 0.126], ["F", "2i", 0.1576, 0.5098, 0.3904], ["F", "2i", 0.1699, 0.7652, 0.1729], ["F", "2i", 0.3086, 0.8982, 0.8573], ["F", "2i", 0.3588, 0.419, 0.7113], ["F", "2i", 0.4957, 0.8614, 0.618]], "relaxed_in": "r²SCAN", "starting_structure": "a calculated one from the Materials Project"}, "values": {"has_imaginary_modes": false, "highest_frequency_cm-1": 636, "optical_frequencies_at_gamma_cm-1": [49, 63, 65, 70, 74, 76, 78, 81, 98, 98, 100, 107, 114, 125, 139, 142, 143, 145, 161, 169, 180, 182, 191, 198, 203, 210, 220, 231, 235, 240, 243, 272, 277, 285, 299, 303, 322, 340, 359, 359, 361, 389, 406, 418, 436, 446, 460, 467, 499, 520, 530, 556, 611, 613], "highest_longitudinal_frequency_at_gamma_cm-1": 636, "frequencies_at_zone_boundary_cm-1": {"q = (1/2, 0, 1/2)": [26, 34, 34, 50, 70, 72, 78, 85, 97, 100, 105, 108, 114, 117, 121, 123, 127, 131, 139, 140, 146, 150, 159, 162, 181, 195, 196, 204, 205, 214, 220, 226, 239, 243, 259, 263, 274, 292, 301, 313, 344, 350, 358, 370, 398, 424, 434, 461, 469, 476, 490, 497, 523, 535, 566, 607, 621], "q = (1/2, 1/2, 0)": [31, 53, 57, 67, 68, 77, 81, 83, 85, 88, 95, 100, 105, 106, 112, 114, 128, 129, 133, 141, 150, 156, 165, 168, 179, 184, 185, 194, 203, 214, 220, 220, 262, 264, 280, 283, 296, 297, 313, 315, 355, 359, 363, 369, 392, 394, 422, 444, 459, 460, 466, 507, 521, 544, 559, 608, 612], "q = (1/2, 0, 0)": [33, 34, 38, 54, 59, 75, 76, 86, 95, 102, 103, 106, 110, 112, 123, 126, 130, 134, 138, 143, 144, 150, 158, 162, 173, 201, 204, 206, 208, 210, 219, 237, 240, 240, 246, 263, 266, 291, 302, 321, 333, 353, 368, 378, 387, 422, 447, 449, 471, 474, 491, 495, 516, 532, 579, 610, 621], "q = (0, 0, 1/2)": [34, 35, 46, 50, 60, 61, 64, 67, 80, 85, 86, 90, 98, 104, 106, 109, 124, 137, 145, 151, 151, 159, 169, 174, 191, 194, 199, 202, 215, 217, 222, 235, 237, 252, 267, 287, 295, 296, 302, 313, 357, 359, 368, 385, 392, 393, 426, 443, 453, 465, 497, 514, 520, 555, 557, 609, 627], "q = (1/2, 1/2, 1/2)": [34, 46, 55, 60, 63, 72, 77, 82, 86, 87, 95, 101, 107, 110, 110, 112, 119, 133, 137, 140, 149, 159, 169, 176, 179, 183, 188, 192, 200, 216, 217, 234, 246, 277, 283, 285, 286, 298, 313, 323, 342, 358, 360, 361, 386, 418, 419, 443, 457, 458, 467, 502, 524, 544, 562, 607, 613], "q = (0, 1/2, 1/2)": [42, 52, 56, 67, 70, 73, 85, 85, 94, 98, 102, 103, 112, 112, 120, 123, 125, 132, 144, 148, 152, 156, 158, 161, 170, 183, 190, 202, 212, 219, 220, 226, 243, 244, 253, 260, 278, 298, 306, 311, 342, 347, 361, 374, 403, 419, 435, 458, 467, 473, 492, 506, 522, 534, 561, 602, 614], "q = (0, 1/2, 0)": [42, 55, 57, 63, 68, 75, 81, 92, 92, 99, 106, 107, 107, 111, 119, 125, 129, 133, 140, 143, 145, 148, 157, 158, 178, 186, 200, 208, 212, 217, 219, 229, 235, 248, 250, 257, 267, 297, 307, 323, 334, 355, 368, 375, 381, 427, 447, 451, 469, 476, 484, 499, 519, 536, 574, 604, 612]}, "dispersion_cm-1": {"(ζ, 0, 0)": {"ζ = 0": [0, 0, 0, 49, 63, 65, 70, 74, 77, 81, 82, 98, 99, 101, 107, 114, 126, 139, 143, 143, 148, 167, 172, 180, 182, 191, 198, 203, 210, 220, 231, 235, 240, 246, 272, 279, 286, 299, 304, 322, 342, 359, 360, 389, 389, 407, 418, 441, 446, 467, 489, 499, 522, 556, 592, 611, 617], "ζ = 1/4*": [24, 28, 45, 54, 61, 67, 69, 76, 80, 91, 98, 99, 103, 106, 117, 118, 122, 129, 142, 147, 152, 161, 164, 169, 179, 190, 201, 202, 210, 217, 221, 235, 247, 254, 259, 274, 279, 290, 302, 324, 339, 342, 361, 370, 409, 418, 426, 447, 460, 473, 489, 500, 521, 535, 586, 610, 621], "ζ = 1/2": [33, 34, 38, 54, 59, 75, 76, 86, 95, 102, 103, 106, 110, 112, 123, 126, 130, 134, 138, 143, 144, 150, 158, 162, 173, 201, 204, 206, 208, 210, 219, 237, 240, 240, 246, 263, 266, 291, 302, 321, 333, 353, 368, 378, 387, 422, 447, 449, 471, 474, 491, 495, 516, 532, 579, 610, 621]}, "(0, ζ, 0)": {"ζ = 0": [0, 0, 0, 49, 65, 65, 70, 74, 77, 80, 81, 98, 98, 100, 107, 114, 129, 139, 143, 143, 146, 163, 179, 180, 182, 191, 198, 204, 210, 220, 231, 235, 240, 243, 272, 282, 285, 299, 303, 322, 341, 359, 360, 389, 396, 407, 418, 438, 446, 464, 499, 506, 520, 556, 580, 611, 613], "ζ = 1/4*": [33, 40, 57, 59, 65, 66, 69, 77, 85, 89, 91, 98, 104, 109, 114, 117, 123, 131, 143, 148, 150, 159, 162, 172, 187, 190, 195, 199, 207, 220, 228, 231, 241, 251, 255, 277, 279, 292, 304, 325, 341, 344, 357, 371, 404, 423, 428, 452, 459, 470, 493, 505, 519, 535, 582, 606, 615], "ζ = 1/2": [42, 55, 57, 63, 68, 75, 81, 92, 92, 99, 106, 107, 107, 111, 119, 125, 129, 133, 140, 143, 145, 148, 157, 158, 178, 186, 200, 208, 212, 217, 219, 229, 235, 248, 250, 257, 267, 297, 307, 323, 334, 355, 368, 375, 381, 427, 447, 451, 469, 476, 484, 499, 519, 536, 574, 604, 612]}, "(0, 0, ζ)": {"ζ = 0": [0, 0, 0, 50, 65, 68, 70, 77, 77, 79, 81, 98, 99, 100, 107, 114, 126, 139, 143, 143, 152, 164, 172, 180, 182, 194, 198, 203, 210, 220, 234, 235, 240, 243, 272, 277, 292, 299, 303, 322, 359, 359, 361, 366, 389, 418, 425, 446, 453, 460, 495, 499, 521, 556, 559, 611, 626], "ζ = 1/4*": [20, 22, 38, 48, 58, 65, 70, 73, 78, 81, 84, 92, 100, 103, 107, 114, 125, 138, 140, 148, 155, 163, 165, 178, 189, 195, 198, 201, 210, 220, 229, 235, 237, 249, 269, 283, 293, 297, 303, 318, 355, 360, 367, 372, 387, 410, 426, 444, 453, 463, 497, 505, 521, 556, 558, 610, 627], "ζ = 1/2": [34, 35, 46, 50, 60, 61, 64, 67, 80, 85, 86, 90, 98, 104, 106, 109, 124, 137, 145, 151, 151, 159, 169, 174, 191, 194, 199, 202, 215, 217, 222, 235, 237, 252, 267, 287, 295, 296, 302, 313, 357, 359, 368, 385, 392, 393, 426, 443, 453, 465, 497, 514, 520, 555, 557, 609, 627]}}, "density_of_states": {"bin_width_cm-1": 40, "percent_of_modes": [2, 11, 14, 12, 9, 9, 6, 6, 5, 4, 4, 6, 4, 3, 2, 4]}, "mean_frequency_cm-1": 250, "mean_frequency_by_element_cm-1": {"Ag": 151, "Zr": 243, "F": 272}, "debye_temperature_of_the_mean_frequency_K": 479, "widest_gap_cm-1": 0, "zero_point_energy_meV_per_atom": 46.5, "vibrational_free_energy_meV_per_atom": {"50 K": 46, "100 K": 43, "200 K": 27, "298 K": 2, "600 K": -114, "1000 K": -325}, "vibrational_entropy_J_per_K_mol_atoms": {"50 K": 3.4, "100 K": 9.5, "200 K": 20.2, "298 K": 28.3, "600 K": 44.3, "1000 K": 56.7}, "isochoric_heat_capacity_J_per_K_mol_atoms": {"50 K": 5.9, "100 K": 12.0, "200 K": 18.7, "298 K": 21.5, "600 K": 23.9, "1000 K": 24.6}, "isochoric_specific_heat_at_298_K_J_per_g_K": 0.528, "mean_on_site_force_constant_N_per_m": {"Ag": 211, "Zr": 430, "F": 114}, "rms_displacement_along_one_axis_at_298_K_Å": null, "rms_displacement_along_one_axis_at_0_K_Å": {"Ag": 0.04, "Zr": 0.036, "F": 0.074}, "rms_displacement_by_axis_at_298_K_Å": null}, "ground_state": {"method": "r²SCAN", "program": "dft", "energy_above_hull_meV_per_atom": 25, "magnetic_order": "antiferromagnetic"}, "notes_on_the_results": {"notes": ["The zone's boundary is listed only where a wave doubles the cell. The softest mode there has 82% of its kinetic energy on F. F moves furthest.", "The spectrum has no gap wider than 6 cm⁻¹.", "In the interpolation, a few waves near zero frequency give 11% of the atoms' mass-weighted mean square displacement when warm. So the displacements at 298 K are unsettled and may be far off, and those at 0 K and the sums at 50 to 200 K are less sure than the rest.", "The forces are those of its calculated antiferromagnetic order at 0 K.", "The dispersion's lines are in the reciprocal axes of the conventional cell, and run from Γ up to the wave that doubles the primitive cell. A point with * is interpolated, which is least sure for the lowest branches, and can make a real mode imaginary. At ζ = 0 the longitudinal modes have their shift for that direction. Here the interpolation may well make the lowest modes too soft.", "The remaining notes are on the crystal's structure and ground state.", "The crystal's relaxation began in space group C2/m with 19 atoms in the primitive cell, and didn't keep that symmetry.", "Without a U, the gap in r²SCAN of a compound with moments on an open d shell can be several times too narrow."]}, "run_times": {"this_property": ["r²SCAN single point, 280 runs (spin-polarised): from 27 s (38 atoms, 48 k-points) to 3.0 min (76 atoms, 24 k-points) on 16 vCPUs, summing to 5.0 h.", "PBEsol+U single point, 3 runs (38 atoms, spin-polarised): from 7 s (16 k-points) to 45 s (96 k-points) on 16 vCPUs (AMD EPYC), summing to 63 s.", "PBEsol+U search for the lowest filling of the orbitals (38 atoms, 8 k-points, spin-polarised, light settings): 94 s on 4 vCPUs (AMD EPYC).", "PBEsol+U relaxation (38 atoms, 16 k-points, spin-polarised, 8 steps): 33 s on 16 vCPUs (AMD EPYC).", "PBEsol+U single point with band energies, 3 runs (38 atoms, 96 k-points, spin-polarised): from 50 s (bands at 15 k-points) to 77 s (bands at 85 k-points) on 16 vCPUs (AMD EPYC), summing to 3.1 min.", "PBEsol+U DFPT permittivity and Born charges with their ground state (38 atoms, 45 k-points, further k-points of its own for the field's response, spin-polarised): 2.8 min on 16 vCPUs (AMD EPYC).", "phonopy, phonon spectrum and thermal properties from given force constants (19 atoms): 9 s on 4 vCPUs (AMD EPYC).", "phonopy, phonon density of states from given force constants (19 atoms): 5 s on 4 vCPUs (AMD EPYC).", "phonopy, phonon dispersion from given force constants (19 atoms): 2 s on 4 vCPUs (AMD EPYC).", "Together these used 83 vCPU-hours."]}}